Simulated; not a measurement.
{"material": "amorphous In₆₉Zn₁₈Hf₁₃ oxide", "family": "amorphous oxide semiconductors", "design": {"base": "In", "second": "Zn", "second_percent": 18, "third": "Hf", "third_percent": 13, "fourth": null, "fourth_percent": 0}, "nominal_atomic_percent": {"Hf": 5.25, "In": 27.88, "O": 59.6, "Zn": 7.27}, "method": "One cell of this glass, which learned potentials quenched from the melt and DFT then relaxed. One cell's values scatter about the glass's. Springs kept the hot anions from pairing. So fast a quench leaves more disorder than a real glass has, and the composition may really crystallise or unmix. VASP then calculated the cells in r²SCAN+rVV10 at one k-point, without spin. A cell counts as relaxed if no force is over 0.15 eV/Å. A learned potential proposes how the ions follow a strain or a field, and directions in which it slides are pinned. That can leave one cell's modulus a fifth too high. The moduli are Voigt's averages, an upper bound. Neighbours are counted within 1.32 times the cation's usual distance to its three nearest anions, and their means are over the cations. The mean bond length averages each kind of bond's median. The formation energy is from the elements' crystals and molecules, whose runs had their own cutoff and k-meshes, with no correction. The electrons' responses are plain r²SCAN's. ε∞ is from our DFT code, by perturbation theory on a 3×3×3 mesh, with the cells as VASP had relaxed them. The ions' part of κ is VASP's, with Born charges from a finite field at one k-point. The spectrum is VASP's, of independent electrons on a 3×3×3 mesh, with the empty bands raised by HSE06's shift. Tauc's line is fitted where α is 30,000 to 200,000 per cm, and no gap is given where it ends well below the cells' lowest transitions. The index is at 633 nm, from our DFT code's ε∞, with that spectrum's dispersion.", "check_against_measurements": {"summary": "Against measurements on dense films and bulk glasses of oxides and oxynitrides, this method's mean error, and its root-mean-square error in a change, were: density 1% low and 5% (45 cases); Young's modulus 18% low and 21% (29 cases); index 1% high and 3% (34 cases); dielectric constant κ 3% low and 37% (76 cases); Tauc gap 13% low and 23% (31 cases, and 1 with no value). Over amorphous materials of all sorts, they were 1% high and 2% for 50 bond lengths, and 1% high and 13% for 53 coordination numbers. No formation energy or thermal conductivity was compared. Those cases had ε∞ from VASP's finite field at one k-point, so the index and κ with our DFT code's ε∞ haven't been compared with measurements.", "properties": {"density": {"bar": "met", "least_change_taken_as_resolved": "12%"}, "Young's modulus": {"bar": "missed, with an error in a change of 21% (23% among films), against a bar of 11% and 64% for predicting no change", "least_change_taken_as_resolved": "26%"}, "refractive index": {"bar": "missed, with an error in a change of 4.1% among films, against a bar of 3.5% and 19% for predicting no change", "least_change_taken_as_resolved": "7%"}, "dielectric constant κ": {"bar": "missed, with an error in a change of 37% (45% among films), against a bar of 15% and 90% for predicting no change", "least_change_taken_as_resolved": "57%"}, "mean bond length": {"bar": "missed, with an error in a change of 2.7% among films, against a bar of 2% and 22% for predicting no change", "least_change_taken_as_resolved": "4%"}, "mean coordination number": {"bar": "missed, with an error in a change of 13% (15% among films), against a bar of 10% and 69% for predicting no change", "least_change_taken_as_resolved": "17%"}}}, "atoms_in_the_cell": {"Hf": 6, "In": 28, "O": 61, "Zn": 7}, "density_g_per_cm3": 7.273, "youngs_modulus_gpa": 107.623, "mean_coordination": 5.585, "mean_bond_length_angstrom": 2.13, "formation_energy_ev_per_atom": -2.106, "static_dielectric_constant": 19.534, "refractive_index": 2.153, "bulk_modulus_gpa": 119.108, "shear_modulus_gpa": 39.878, "electronic_dielectric_constant": 4.428, "hse06_gap_between_levels_at_gamma_ev": 2.751, "failures": [], "structure_from_the_learned_potential": {"cubic_cell_side_angstrom": 10.953, "positions_angstrom": {"Hf": [[6.786, 4.255, 4.416], [1.333, 10.392, 1.078], [8.285, 3.394, 10.412], [10.318, 4.68, 2.54], [0.992, 8.302, 8.775], [5.316, 5.092, 9.547]], "In": [[1.447, 7.264, 2.832], [3.033, 2.274, 9.759], [0.139, 6.33, 6.032], [7.022, 8.717, 9.782], [0.059, 3.739, 8.295], [10.009, 9.533, 6.4], [10.338, 10.922, 9.86], [1.491, 0.939, 6.203], [4.406, 0.248, 1.134], [10.013, 10.596, 3.178], [3.621, 7.919, 10.639], [1.971, 5.196, 0.362], [6.088, 2.813, 7.293], [4.476, 6.726, 3.167], [4.849, 3.615, 1.787], [6.616, 0.69, 10.059], [3.187, 8.189, 5.865], [9.794, 3.263, 5.363], [6.682, 9.702, 6.712], [2.035, 2.54, 2.93], [3.91, 10.625, 8.065], [3.185, 4.296, 5.301], [5.772, 6.563, 6.743], [9.88, 7.892, 1.049], [8.634, 6.174, 8.318], [8.16, 7.571, 4.024], [7.034, 6.475, 1.182], [6.748, 9.934, 2.75]], "O": [[0.251, 9.065, 10.611], [2.898, 9.069, 8.978], [5.564, 7.205, 10.516], [0.281, 6.21, 1.292], [2.914, 10.316, 5.903], [10.684, 2.128, 6.93], [5.923, 10.172, 8.611], [1.755, 3.961, 9.491], [3.071, 6.754, 1.526], [4.996, 8.529, 6.648], [7.37, 7.827, 7.808], [10.927, 10.854, 5.027], [0.238, 10.134, 8.016], [9.967, 2.084, 9.661], [3.135, 9.55, 0.899], [1.952, 6.736, 9.808], [8.358, 7.383, 10.672], [6.217, 10.167, 0.685], [5.971, 5.194, 2.641], [1.865, 0.398, 2.761], [4.743, 3.317, 8.807], [7.315, 9.394, 4.766], [4.444, 0.762, 10.015], [7.751, 2.836, 5.815], [7.077, 6.131, 5.136], [8.164, 0.728, 3.376], [1.604, 7.549, 6.913], [3.491, 2.127, 1.266], [10.38, 0.436, 1.242], [3.275, 4.32, 3.189], [8.857, 6.334, 2.362], [9.254, 3.356, 1.231], [2.867, 2.134, 4.913], [0.124, 3.085, 3.767], [5.781, 0.9, 6.19], [4.841, 10.93, 3.225], [1.643, 4.706, 6.696], [0.472, 5.831, 3.984], [6.955, 4.84, 10.794], [9.813, 4.854, 6.774], [9.536, 4.702, 9.498], [10.316, 7.357, 8.054], [2.686, 1.336, 7.867], [4.269, 6.167, 8.223], [4.07, 6.287, 5.214], [8.478, 10.92, 6.744], [6.852, 2.214, 0.556], [4.037, 4.633, 0.108], [2.993, 8.33, 3.782], [1.398, 0.902, 10.597], [0.401, 8.974, 2.322], [8.357, 10.427, 9.747], [6.014, 2.633, 3.329], [5.224, 3.873, 5.723], [9.87, 7.876, 5.231], [6.799, 5.072, 8.007], [7.485, 2.235, 8.78], [6.203, 7.823, 2.641], [8.671, 4.078, 3.715], [0.954, 3.661, 1.408], [8.714, 9.074, 2.441]], "Zn": [[9.008, 1.434, 7.848], [7.571, 0.93, 5.192], [7.806, 2.243, 2.267], [2.484, 5.558, 8.215], [3.064, 10.311, 3.893], [4.794, 1.497, 4.586], [10.946, 2.222, 0.537]]}}, "structure_relaxed_by_dft": {"cubic_cell_side_angstrom": 10.93, "positions_angstrom": {"Hf": [[6.768, 4.242, 4.407], [1.323, 10.374, 1.082], [8.282, 3.396, 10.387], [10.292, 4.666, 2.536], [1.008, 8.316, 8.752], [5.309, 5.099, 9.533]], "In": [[1.443, 7.248, 2.82], [3.015, 2.267, 9.727], [0.137, 6.306, 6.002], [7.013, 8.719, 9.767], [0.06, 3.725, 8.289], [9.968, 9.459, 6.428], [10.323, 10.919, 9.831], [1.455, 0.904, 6.207], [4.393, 0.24, 1.129], [9.987, 10.556, 3.186], [3.621, 7.912, 10.601], [1.975, 5.192, 0.359], [6.067, 2.8, 7.288], [4.455, 6.652, 3.156], [4.895, 3.561, 1.744], [6.586, 0.708, 10.04], [3.181, 8.162, 5.853], [9.778, 3.26, 5.367], [6.674, 9.68, 6.7], [2.039, 2.543, 2.93], [3.922, 10.623, 7.997], [3.179, 4.277, 5.298], [5.766, 6.552, 6.735], [9.863, 7.874, 1.027], [8.628, 6.198, 8.349], [8.142, 7.543, 4.007], [7.019, 6.466, 1.179], [6.727, 9.9, 2.747]], "O": [[0.252, 9.052, 10.581], [2.91, 9.066, 8.93], [5.563, 7.191, 10.484], [0.273, 6.191, 1.283], [2.905, 10.289, 5.893], [10.662, 2.122, 6.92], [5.91, 10.154, 8.598], [1.755, 3.965, 9.472], [3.069, 6.753, 1.502], [4.996, 8.514, 6.61], [7.369, 7.834, 7.787], [10.888, 10.79, 5.042], [0.269, 10.156, 7.986], [9.955, 2.11, 9.643], [3.123, 9.532, 0.887], [1.923, 6.739, 9.781], [8.348, 7.357, 10.616], [6.214, 10.145, 0.679], [5.986, 5.154, 2.631], [1.853, 0.397, 2.766], [4.73, 3.312, 8.797], [7.304, 9.367, 4.753], [4.426, 0.763, 9.991], [7.739, 2.814, 5.821], [7.052, 6.118, 5.118], [8.141, 0.708, 3.365], [1.594, 7.523, 6.899], [3.476, 2.115, 1.279], [10.349, 0.431, 1.248], [3.309, 4.331, 3.175], [8.844, 6.305, 2.344], [9.224, 3.33, 1.238], [2.855, 2.131, 4.908], [0.115, 3.055, 3.754], [5.745, 0.879, 6.206], [4.834, 10.894, 3.217], [1.627, 4.687, 6.682], [0.496, 5.786, 3.971], [6.95, 4.841, 10.765], [9.788, 4.855, 6.79], [9.537, 4.72, 9.514], [10.263, 7.439, 7.996], [2.672, 1.352, 7.836], [4.248, 6.182, 8.223], [4.061, 6.261, 5.221], [8.46, 10.884, 6.73], [6.781, 2.247, 0.572], [4.038, 4.623, 0.113], [2.986, 8.296, 3.773], [1.388, 0.9, 10.565], [0.398, 8.954, 2.313], [8.342, 10.431, 9.722], [6.007, 2.604, 3.346], [5.219, 3.875, 5.727], [9.869, 7.85, 5.176], [6.795, 5.08, 8.008], [7.47, 2.244, 8.78], [6.168, 7.792, 2.635], [8.662, 4.085, 3.731], [0.954, 3.667, 1.412], [8.686, 9.041, 2.412]], "Zn": [[8.977, 1.433, 7.818], [7.549, 0.924, 5.178], [7.798, 2.222, 2.263], [2.465, 5.56, 8.192], [3.057, 10.274, 3.882], [4.768, 1.481, 4.586], [0.005, 2.22, 0.551]]}}, "run_times": ["r²SCAN response to a field in our DFT code, 4 runs (99 to 102 atoms): 33 to 39 s each on one H100."]}